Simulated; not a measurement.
{"property": "formation energy and charge levels of a defect in a 2D semiconductor or insulator", "host": "monolayer MoSe₂ (2H)", "formula": "MoSe2", "defect": "Os on a site of Mo", "symbol": "Os_Mo", "series": ["Atoms on a site of Mo, in monolayer MoSe₂, with what is put in changing", "Monolayers with Os on the site of a cation, with the host changing"], "method": "Plane-wave PAW DFT in our DFT code, on a free-standing monolayer that repeats only in its plane, with no symmetry and no vibrations. r²SCAN+rVV10 made 74 rough relaxations in a cell of 48 sites at one k-point, from different sites, remade bonds, random moves and net spins, and from the lowest neutral shapes among 120 relaxations in the learned potential PET-MAD and in another. r²SCAN+rVV10 relaxed the lowest few at each charge in the main cell of 108 sites at Γ, and HSE06, which has no dispersion here, relaxed the lowest few of those, and each charge's shape at the next. r²SCAN+rVV10 also tried HSE06's lowest. rev-vdW-DF2 relaxed only r²SCAN+rVV10's lowest, or failing that HSE06's. Each of these three functionals has its own lattice, which is held. Forces were brought under 0.025 eV/Å. The charges from −2 to +2 were tried. The screened hybrid is a single point on HSE06's structure. It is r²SCAN with a share of exact exchange that follows the sheet's calculated screening, from 6% at short range to 100% at long range. Spin–orbit coupling is only in the values that name it, which are single points with any moment along the normal. Each listed charge's lowest state in the main cell was tested by our DFT code's search for lower electronic states. A charged cell is corrected to a lone defect by our own form of the dielectric-slab correction (after Komsa and others, Phys. Rev. X 4, 031044), with r²SCAN+rVV10's static polarisabilities and the far atoms' potentials.", "lab_check_and_known_error": "This kind missed its lab check for levels, sites and ionisation energies, and passed it for the type of doping. The levels were measured by tunnelling in Mo and W dichalcogenides on substrates, while these sheets are free, and are themselves uncertain by 0.1 to 0.35 eV. With spin–orbit shifts added, HSE06's one-electron levels missed 21 measured depths by 0.30 eV on average (14% of the gap, against a mark of 10%), mostly by being shallower, and ordered 87% of clearly different pairs rightly. Its charge transition levels missed 12 by 0.29 eV (15%), the screened hybrid's by 0.27 (14%), and both ordered only 55% rightly. HSE06 had the measured type of doping in 24 of 26 cases, and the site, shape or spin in 10 of 14, some of them measured on thicker crystals, and two hosts' ionisation energies missed by 3% on average. Before doubtful measurements were set aside those were 25 of 29, 10 of 15 and, for three hosts, 6%. No formation energy was checked against a measurement. In r²SCAN+rVV10, and mostly in Mo and W dichalcogenides, a cell about twice as large moved formation energies and levels by 0.02 eV on average (under 1% of the mean energy or gap), though a shallow carrier's can move by 0.2. In that functional VASP repeated 49 formation energies to 0.02 eV on average (0.7% of their mean size), and 99 levels to under 0.01 eV (0.3% of the gap). In 59 cases from across this kind, a search with three times the starts found an HSE06 state that was over 0.1 eV lower (4% of a typical gap) at 10 of 195 charges, by up to 0.85 eV, though at none in a Mo or W dichalcogenide.", "definitions": "A defect counts as named while its guests stay near their sites and no other atom leaves its own by most of a bond. Other defects of the same atoms, such as swaps, weren't searched in full. Charge transition levels are thermodynamic, between the lowest shapes and spins found at each charge, and include the weakly screened energy of charging a sheet in vacuum. Of the band gaps, only the screened hybrid's and G₀W₀'s have that energy too, so a level just beyond another method's edge (a negative depth) can be inside a free sheet's gap. The screened hybrid's depths can be a few tenths of an eV too large, as its gap is mostly wider than G₀W₀'s and lacks spin–orbit coupling. A substrate or a dielectric would narrow the gap, and make donors and acceptors shallower. A carrier spreads over the cell if its mean weight on the outer half of the atoms is over 60% of that on all. A charge that is only such a carrier isn't counted, and a method that doesn't hold a charge has no value for its levels. A defect that is positive at mid-gap acts as a donor, and one that is negative as an acceptor, while a neutral one may still be a deep trap. There two charges are given where a level lies within 0.1 eV, and a neutral defect's spread carrier counts as given up. The screening length is 2π times the in-plane polarisability. One-electron levels are Kohn–Sham eigenvalues above that method's valence band, aligned by the far atoms with no charge correction. They're among the ten bands on either side of the last filled one, less those that spread over the cell. Without spin or spin–orbit coupling each holds two electrons. HSE06's solid reservoirs have r²SCAN+rVV10's cells, which are scaled to its own minimum unless they hold layers, chains or molecules. In a limit that is rich in one of the host's elements, the monolayer sets the other's, and no further compound is considered. A method in which the monolayer is unstable against its elements has no such limits. Heights count from the bent sheet, and nearest atoms are in Å from the defect's middle, with z along the normal. Moments are Hirshfeld's. A small v is a vacancy.", "notes": ["HSE06 suits metals poorly, so its formation energies that rest on metallic Os are less sure, though the levels don't rest on that. In HSE06, r²SCAN+rVV10 and rev-vdW-DF2 that metal has a cohesion of about 7.5, 8.6 and 8.7 eV an atom.", "Os_Mo(-1) has opposed moments in HSE06, which favours them, so it may be a broken-symmetry stand-in for the true spin state. Its largest moment is 0.7 μB there, and 0.6 in r²SCAN+rVV10.", "In HSE06 the level to the charge -2 lies well inside the conduction band, and isn't listed.", "In HSE06 the charge +2 is stable over less than 0.15 eV, which is within the method's error.", "In HSE06 the charge -1 is stable over less than 0.15 eV, which is within the method's error."], "host_values": {"lattice_constants_Å": {"HSE06": [3.281], "r²SCAN+rVV10": [3.304], "rev-vdW-DF2": [3.304]}, "bonds_in_HSE06_Å": {"Mo–Se": [2.51]}, "band_gap_eV": {"HSE06": 1.98, "screened hybrid": 2.44, "r²SCAN+rVV10": 1.57, "rev-vdW-DF2": 1.49, "r²SCAN+rVV10 with spin–orbit coupling": 1.46, "G₀W₀ from r²SCAN, on HSE06's structure": 2.18}, "valence_band_from_the_vacuum_eV": {"HSE06": -5.72, "screened hybrid": -5.99, "r²SCAN+rVV10": -5.58, "rev-vdW-DF2": -5.53, "r²SCAN+rVV10 with spin–orbit coupling": -5.48}, "static_screening_length_in_r²SCAN+rVV10_Å": 49.5, "carriers_trapped_by_the_perfect_sheet": {"about": "In the same cells and methods, the sheet with no defect was searched for a pair of holes or of electrons that traps itself, from joined atoms and broken bonds, and in HSE06 for a single carrier, from a few distortions. A positive depth means that they are lower trapped than in the band, and a negative one that the state is metastable. No barrier to trapping was calculated, and none of this was checked against a measurement.", "states": [{"carriers": "an electron", "structure_in_HSE06": "No bond is made or broken. The largest moment is 0.53 μB, on Mo.", "transition": "(0/-1)", "below_the_conduction_band_eV": {"HSE06": -0.29, "screened hybrid": -0.07}}]}, "formation_energy_eV_per_formula_unit": {"HSE06": -2.31, "r²SCAN+rVV10": -2.05, "rev-vdW-DF2": -1.85}}, "formation_energy_when_neutral_eV": {"from hcp Os and bcc Mo": {"HSE06": 2.77, "r²SCAN+rVV10": 2.95, "rev-vdW-DF2": 2.82}, "on the two limits": "They are lower bounds, since a guest's own compounds with the host's elements may form first, which can raise them by several eV.", "Mo-rich, with Os from hcp Os": {"HSE06": 2.77, "r²SCAN+rVV10": 2.95, "rev-vdW-DF2": 2.82}, "Se-rich, with Os from hcp Os": {"HSE06": 0.46, "r²SCAN+rVV10": 0.9, "rev-vdW-DF2": 0.97}}, "charge_with_the_Fermi_level_at_mid_gap": {"HSE06": "0", "screened hybrid": "0", "r²SCAN+rVV10": "0", "rev-vdW-DF2": "0"}, "charges_stable_within_the_gap": {"HSE06": [2, 1, 0, -1], "screened hybrid": [2, 1, 0, -1]}, "charge_transition_levels": [{"transition": "(+2/+1)", "from_the_vacuum_eV": {"HSE06": -5.67, "screened hybrid": -5.66, "r²SCAN+rVV10": -5.68, "rev-vdW-DF2": -5.64, "r²SCAN+rVV10 with spin–orbit coupling": -5.69}, "above_the_valence_band_eV": {"HSE06": 0.05, "screened hybrid": 0.33, "r²SCAN+rVV10": -0.1, "rev-vdW-DF2": -0.11, "r²SCAN+rVV10 with spin–orbit coupling": -0.21}, "below_the_conduction_band_eV": {"HSE06": 1.93, "screened hybrid": 2.11, "r²SCAN+rVV10": 1.67, "rev-vdW-DF2": 1.6, "r²SCAN+rVV10 with spin–orbit coupling": 1.67}}, {"transition": "(+1/0)", "from_the_vacuum_eV": {"HSE06": -4.93, "screened hybrid": -4.88, "r²SCAN+rVV10": -4.92, "rev-vdW-DF2": -4.99, "r²SCAN+rVV10 with spin–orbit coupling": -4.92}, "above_the_valence_band_eV": {"HSE06": 0.8, "screened hybrid": 1.11, "r²SCAN+rVV10": 0.66, "rev-vdW-DF2": 0.54, "r²SCAN+rVV10 with spin–orbit coupling": 0.56}, "below_the_conduction_band_eV": {"HSE06": 1.18, "screened hybrid": 1.33, "r²SCAN+rVV10": 0.91, "rev-vdW-DF2": 0.95, "r²SCAN+rVV10 with spin–orbit coupling": 0.9}}, {"transition": "(0/-1)", "from_the_vacuum_eV": {"HSE06": -3.87, "screened hybrid": -3.85, "r²SCAN+rVV10": -3.91, "rev-vdW-DF2": -3.88, "r²SCAN+rVV10 with spin–orbit coupling": -3.92}, "above_the_valence_band_eV": {"HSE06": 1.86, "screened hybrid": 2.13, "r²SCAN+rVV10": 1.67, "rev-vdW-DF2": 1.65, "r²SCAN+rVV10 with spin–orbit coupling": 1.56}, "below_the_conduction_band_eV": {"HSE06": 0.12, "screened hybrid": 0.3, "r²SCAN+rVV10": -0.1, "rev-vdW-DF2": -0.16, "r²SCAN+rVV10 with spin–orbit coupling": -0.1}}], "agreement_of_the_methods": "HSE06, r²SCAN+rVV10 and rev-vdW-DF2 agree on the sign of the formation energy from the elements, and span 0.18 eV, or 6% of the largest. HSE06, screened hybrid, r²SCAN+rVV10 and rev-vdW-DF2 agree on its charge at mid-gap. From the vacuum, the 4 functionals' (+2/+1) levels span 0.04 eV, or 2% of HSE06's gap. From the vacuum, the 4 functionals' (+1/0) levels span 0.11 eV, or 6% of HSE06's gap. From the vacuum, the 4 functionals' (0/-1) levels span 0.06 eV, or 3% of HSE06's gap.", "states": [{"charge": 2, "method": "HSE06", "net_spin_μB": 0, "structure": "One Os lies on a site of Mo, with 6 Se at 2.49 Å and 6 Mo at 3.28 Å.", "Bader_charges_e": ["Os +0.22"], "one_electron_levels_in_the_gap_eV": {"HSE06": ["1.37: empty, 58% on Mo, 24% on Se, 19% on Os", "1.59 (×2): empty, 39% on Mo, 38% on Se, 23% on Os"], "r²SCAN+rVV10 with spin–orbit coupling": ["0.83 (×2): empty", "0.93 (×2): empty", "1.15 (×2): empty"]}, "charge_correction_eV": 2.86, "nearest_atoms": ["Os 0.00 0.00 0.00", "Se -1.63 -0.94 1.63", "Se 0.00 1.88 1.63", "Se -1.63 -0.94 -1.63", "Se 0.00 1.88 -1.63", "Se 1.63 -0.94 1.63", "Se 1.63 -0.94 -1.63", "Mo -1.64 -2.84 0.00", "Mo -1.64 2.84 0.00", "Mo 3.28 0.00 0.00", "Mo 1.64 2.84 0.00", "Mo -3.28 0.00 0.00", "Mo 1.63 -2.84 0.00"]}, {"charge": 1, "method": "HSE06", "net_spin_μB": 1, "structure": "One Os lies 0.18 Å sideways from a site of Mo, with 6 Se at 2.45 (×2) and 2.51 (×4) Å and 6 Mo at 3.14 (×2), 3.27 (×2) and 3.51 (×2) Å.", "largest_moments_μB": ["Mo 0.36", "Mo 0.35", "Os 0.27", "Mo 0.06", "Mo -0.05", "Mo -0.05"], "Bader_charges_e": ["Os +0.27"], "one_electron_levels_in_the_gap_eV": {"HSE06": ["0.44: up, filled, 50% on Mo, 32% on Se, 19% on Os", "1.70: up, empty, 54% on Mo, 28% on Se, 19% on Os", "1.80: up, empty, 66% on Mo, 27% on Se, 7% on Os", "1.57: down, empty, 57% on Mo, 26% on Se, 17% on Os", "1.75: down, empty, 47% on Mo, 32% on Se, 21% on Os"], "r²SCAN+rVV10 with spin–orbit coupling": ["0.49: filled", "1.05: empty", "1.13: empty", "1.17: empty", "1.31: empty", "1.38: empty"]}, "charge_correction_eV": 0.72, "nearest_atoms": ["Os 0.00 0.00 0.00", "Se 0.19 1.92 -1.59", "Se 1.76 -0.79 -1.59", "Se 0.19 1.93 1.60", "Se 1.76 -0.80 1.60", "Se -1.55 -0.89 1.68", "Se -1.54 -0.89 -1.68", "Mo -1.51 -2.75 0.00", "Mo -3.14 0.07 0.00", "Mo -1.48 2.92 0.00", "Mo 1.78 -2.74 0.00", "Mo 3.50 0.13 0.00", "Mo 1.86 2.97 0.00"]}, {"charge": 0, "method": "HSE06", "net_spin_μB": 0, "structure": "One Os lies 0.33 Å sideways from a site of Mo, with 6 Se at 2.42 (×2) and 2.52 (×4) Å and 4 Mo at 3.03 (×2) and 3.26 (×2) Å.", "Bader_charges_e": ["Os +0.26"], "one_electron_levels_in_the_gap_eV": {"HSE06": ["0.64: filled, 56% on Mo, 29% on Se, 15% on Os", "1.87: empty, 63% on Mo, 24% on Se, 13% on Os"], "r²SCAN+rVV10 with spin–orbit coupling": ["0.67 (×2): filled", "1.32 (×2): empty"]}, "nearest_atoms": ["Os 0.00 0.00 0.00", "Se -1.87 -0.67 -1.55", "Se -1.87 -0.67 1.55", "Se -0.36 1.95 1.55", "Se -0.36 1.95 -1.55", "Se 1.48 -0.85 1.72", "Se 1.48 -0.85 -1.72", "Mo 3.03 0.11 0.00", "Mo 1.41 -2.68 0.00", "Mo 1.34 2.97 0.00", "Mo -1.90 -2.65 0.00", "Mo -3.67 0.26 0.00", "Mo -2.06 3.05 0.00"], "next_states_found": [{"higher_by_eV": {"HSE06": 0.24}, "net_spin_μB": 2, "structure": "One Os lies 0.19 Å sideways from a site of Mo, with 6 Se at 2.47 (×4) and 2.52 (×2) Å and 6 Mo at 3.13 (×2), 3.32, 3.35 and 3.51 (×2) Å."}, {"higher_by_eV": {"HSE06": 0.27}, "net_spin_μB": 0, "structure": "One Os lies 0.19 Å sideways from a site of Mo, with 6 Se at 2.47 (×4) and 2.52 (×2) Å and 6 Mo at 3.13, 3.15, 3.31, 3.35 and 3.52 (×2) Å. Its moments are opposed (a broken-symmetry state), so this isn't a true gap between multiplets."}]}, {"charge": -1, "method": "HSE06", "net_spin_μB": 1, "structure": "One Os lies 0.35 Å sideways from a site of Mo, with 6 Se at 2.42 (×2), 2.50 (×2) and 2.54 (×2) Å and 4 Mo at 2.99, 3.07, 3.18 and 3.52 Å.", "largest_moments_μB": ["Mo 0.72", "Mo -0.49", "Mo 0.47", "Os 0.22", "Mo -0.07", "Mo 0.07"], "Bader_charges_e": ["Os +0.29"], "one_electron_levels_in_the_gap_eV": {"HSE06": ["0.72: up, filled, 53% on Mo, 31% on Se, 16% on Os", "1.00: up, filled, 54% on Mo, 30% on Se, 15% on Os", "0.74: down, filled, 52% on Mo, 30% on Se, 18% on Os"], "r²SCAN+rVV10 with spin–orbit coupling": ["0.80 (×2): filled", "1.06: filled"]}, "charge_correction_eV": 0.71, "nearest_atoms": ["Os 0.00 0.00 0.00", "Se 0.24 2.02 1.52", "Se 0.24 2.02 -1.52", "Se 1.84 -0.61 1.57", "Se 1.84 -0.61 -1.57", "Se -1.52 -0.78 1.72", "Se -1.52 -0.78 -1.72", "Mo -1.46 -2.61 0.00", "Mo -3.07 0.17 0.00", "Mo 1.87 -2.57 0.00", "Mo 1.95 3.17 0.00", "Mo -1.41 3.22 0.00", "Mo 3.64 0.30 0.00"], "next_states_found": [{"higher_by_eV": {"HSE06": 0.2}, "net_spin_μB": 3, "structure": "One Os lies 0.25 Å sideways from a site of Mo, with 6 Se at 2.44 (×2), 2.49 (×2) and 2.53 (×2) Å and 4 Mo at 3.06, 3.15, 3.21 and 3.51 Å."}, {"higher_by_eV": {"HSE06": 0.23}, "net_spin_μB": 1, "structure": "One Os lies 0.26 Å sideways from a site of Mo, with 6 Se at 2.44 (×2), 2.49 (×2) and 2.53 (×2) Å and 4 Mo at 3.05, 3.16, 3.19 and 3.52 Å. Its moments are opposed (a broken-symmetry state), so this isn't a true gap between multiplets."}]}], "lowest_neutral_shapes_of_the_search": [{"method": "r²SCAN+rVV10, roughly, in the small cell", "above_the_lowest_eV": 0.0, "net_spin_μB": 0, "structure": "One Os lies 0.31 Å sideways from a site of Mo, with 6 Se at 2.43 (×2) and 2.53 (×4) Å and 4 Mo at 3.06 (×2) and 3.29 (×2) Å."}, {"method": "r²SCAN+rVV10, roughly, in the small cell", "above_the_lowest_eV": 0.19, "net_spin_μB": 2, "structure": "One Os lies 0.18 Å sideways from a site of Mo, with 6 Se at 2.49 (×4) and 2.52 (×2) Å and 6 Mo at 3.17 (×2), 3.35, 3.38 and 3.51 (×2) Å."}], "run_times": ["r²SCAN+rVV10 single point in our DFT code (48 atoms): 16 s on 4 vCPUs (AMD EPYC).", "r²SCAN+rVV10 rough relaxations of the search, up to eight in turn, in our DFT code, 16 runs (48 atoms): 74 to 1,993 s each on 4 vCPUs (AMD EPYC, Intel Xeon).", "relaxations with a learned potential, and not DFT (48 atoms): 3 s on one shared H100.", "relaxations with the learned potential PET-MAD, and not DFT (48 atoms): 95 s on 16 vCPUs (AMD EPYC).", "r²SCAN+rVV10 single point in our DFT code, 7 runs (108 atoms): 47 to 222 s each on 16 vCPUs (AMD EPYC, Intel Xeon).", "r²SCAN+rVV10 relaxation in our DFT code, 12 runs (108 atoms): 127 to 756 s each on 16 vCPUs (AMD EPYC, AMD EPYC 9755, Intel Xeon).", "HSE06 single point in our DFT code (108 atoms): 18 s on one H200.", "HSE06 relaxation in our DFT code, 12 runs (108 atoms): 12 to 38 s each on one H100.", "HSE06 relaxation in our DFT code, 5 runs (108 atoms): 161 to 2,118 s each on 16 vCPUs (AMD EPYC, AMD EPYC 9755, Intel Xeon).", "HSE06 search for a lower electronic state in our DFT code, 5 runs (108 atoms): 54 to 146 s each on one H100.", "r²SCAN+rVV10 search for a lower electronic state in our DFT code, 5 runs (108 atoms): 399 to 6,884 s each on 16 vCPUs (AMD EPYC, Intel Xeon).", "screened hybrid single point in our DFT code (108 atoms): 43 s on one H200.", "screened hybrid single point with a search for a lower electronic state in our DFT code, 5 runs (108 atoms): 56 to 211 s each on one H100.", "rev-vdW-DF2 single point in our DFT code (108 atoms): 30 s on 16 vCPUs (AMD EPYC).", "rev-vdW-DF2 relaxation with a search for a lower electronic state in our DFT code, 5 runs (108 atoms): 77 to 557 s each on 16 vCPUs (AMD EPYC, Intel Xeon).", "r²SCAN+rVV10 spin–orbit single point in our DFT code (108 atoms): 20 s on one H200.", "r²SCAN+rVV10 spin–orbit single point with a search for a lower electronic state in our DFT code, 5 runs (108 atoms): 25 to 78 s each on one H100."]}